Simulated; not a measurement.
{"formula": "Ni15Zn4Ge", "space_group": "P4/mmm", "property": "relaxed structure and formation energy", "method": {"name": "r²SCAN", "program": "dft", "known_error": "On magnetic metals in our tests, it missed measured formation enthalpies by 0.08 eV per atom and volumes by 2% on average. Its competing phases and elements may have used any of our builds. Put on one zero, their energies agreed within 0.13 meV per atom in nine of ten, but about one magnetic run in fifty ended in another state."}, "notes": ["A learned potential took the relaxation's first steps, and DFT finished it. No distortion of lower symmetry was looked for, except any that an order of spins or orbitals brings, so the crystal may be unstable against one.", "The hull is built from a list of measured and predicted phases of these elements, in the same method. Most of those were relaxed by a learned potential and then loosely by DFT, which in a few left the potential's cell as it was.", "In our tests the cohesive energies of 22 transition metals missed by 0.4 eV per atom on average, and a compound carries its elements' errors in proportion.", "The states at the Fermi level are averaged over about 0.1 eV.", "A label such as Ni1 counts that element's sites, in the structure's order.", "The formation energy is relative to ferromagnetic fcc Ni, hcp Zn and diamond Ge.", "Our list of phases has no other structure of this formula, so none was compared.", "r²SCAN can give a metal moments that are too large, or that the real one lacks, and can choose the wrong order."], "values": {"formation_energy_eV_per_atom": -0.132, "energy_above_hull_meV_per_atom": 19, "cohesive_energy_eV_per_atom": 4.11, "band_gap_eV": 0.0, "states_at_fermi_level_per_eV_per_atom": 0.63, "unenhanced_sommerfeld_coefficient_mJ_per_K2_per_mol_of_atoms": 1.48, "density_g_per_cm3": 9.14, "volume_Å3_per_atom": 11.03, "magnetic_order": "ferromagnetic", "kind_of_order_is_decided_in_this_method": true, "net_moment_μB_per_formula_unit": 6.37, "dimensions_of_bonding": 3, "is_polar": false, "nearest_neighbours_Å": {"Ni–Ge": 2.49, "Ni–Ni": 2.49, "Ni–Zn": 2.49}, "neighbours": {"Ni1": "8 Ni at 2.49 Å and 4 Ge at 2.50 Å [cuboctahedron]", "Ni2, Ni3, Ni4 and Ni6": "8 Ni at 2.50 Å and 4 Zn at 2.49 to 2.50 Å [cuboctahedron]", "Ni5": "8 Ni (2 at 2.49 and 6 at 2.50 Å), 2 Ge at 2.49 Å and 2 Zn at 2.51 Å [cuboctahedron]", "Zn1 and Zn2": "12 Ni at 2.49 to 2.51 Å [cuboctahedron]", "Ge": "12 Ni (8 at 2.49 and 4 at 2.50 Å) [cuboctahedron]"}, "shortest_distances_of_other_pairs_Å": {"Zn–Zn": 3.52, "Zn–Ge": 3.53, "Ge–Ge": 3.54}, "lowest_mixture_of_other_formulas": [{"formula": "NiZn", "space_group": "P4/mmm", "share_of_atoms": 0.4, "formation_energy_eV_per_atom": -0.254, "structure_is_from": "the Materials Project"}, {"formula": "Ni", "share_of_atoms": 0.4}, {"formula": "Ni3Ge", "space_group": "Pm-3m", "share_of_atoms": 0.2, "formation_energy_eV_per_atom": -0.244, "structure_is_from": "the Materials Project"}], "energy_above_that_mixture_meV_per_atom": 19}, "structure": {"cell": {"a": 3.537, "c": 17.626}, "sites": [["Ni", "1a", 0, 0, 0], ["Ni", "2e", 0, 0.5, 0.5], ["Ni", "2g", 0, 0, 0.1995], ["Ni", "2g", 0, 0, 0.4], ["Ni", "4i", 0, 0.5, 0.0994], ["Ni", "4i", 0, 0.5, 0.3001], ["Zn", "2h", 0.5, 0.5, 0.2005], ["Zn", "2h", 0.5, 0.5, 0.4], ["Ge", "1c", 0.5, 0.5, 0]], "relaxed_in": "r²SCAN", "before_relaxation": {"source": "a calculated one from the Alexandria database", "space_group": "P4/mmm", "cell": {"a": 3.575, "c": 17.93}, "sites": [["Ni", "1a", 0, 0, 0], ["Ni", "2e", 0, 0.5, 0.5], ["Ni", "2g", 0, 0, 0.1995], ["Ni", "2g", 0, 0, 0.4], ["Ni", "4i", 0, 0.5, 0.0991], ["Ni", "4i", 0, 0.5, 0.3001], ["Zn", "2h", 0.5, 0.5, 0.2002], ["Zn", "2h", 0.5, 0.5, 0.4], ["Ge", "1c", 0.5, 0.5, 0]]}}, "notes_on_the_results": {"notes": ["The relaxed crystal is itself among the listed phases, one from Alexandria."]}, "run_times": {"relaxation_and_ground_state": ["The learned potential PET-OMat, first guess at the structure, which DFT may not use (20 atoms): 8 s on 4 vCPUs (Intel Xeon).", "r²SCAN single point, 2 runs (20 atoms): 32 s (50 k-points, spin-polarised) and 35 s (256 k-points, light settings) on 4 vCPUs (Intel Xeon).", "r²SCAN single point, 46 runs (spin-polarised): from 11 s (20 atoms, 256 k-points, light settings) to 5.1 min (40 atoms, 128 k-points, light settings) on 16 vCPUs, summing to 50 min.", "r²SCAN relaxation, 2 runs (20 atoms, spin-polarised): 19 s (256 k-points, 5 steps) and 2.3 min (1,014 k-points, 4 steps) on 16 vCPUs.", "r²SCAN single point with band energies (20 atoms, 1,014 k-points, bands at 130 k-points, spin-polarised): 79 s on 16 vCPUs (AMD EPYC).", "Together these used 15 vCPU-hours."]}}